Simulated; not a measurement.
{"formula": "Ge2ON2", "space_group": "Cmc2_1", "property": "band gap under pressure", "method": {"name": "r²SCAN, from cells of slightly less and more volume with the shape and atoms relaxed, at 0 K", "program": "our DFT code", "known_error": "In our tests of r²SCAN on nine mostly stiff crystals without moments, the gap's dE/d ln V was on average 1.0 eV from the measured one and its dE/dP 7 meV per GPa, though a soft crystal's error per GPa can be many times that."}, "notes": ["The remaining notes are on the crystal's structure and ground state.", "The gap in r²SCAN is typically 20 to 30% too narrow, by our tests."], "caution": "Some of these results are doubtful; see the notes after them.", "structure": {"cell": {"a": 9.33, "b": 5.775, "c": 5.124}, "sites": [["Ge", "8b", 0.1751, 0.1542, 0], ["O", "4a", 0, 0.2404, 0.0817], ["N", "8b", 0.2083, 0.1283, 0.6508]], "relaxed_in": "r²SCAN", "starting_structure": "a measured one from the Crystallography Open Database"}, "values": {"gap_slope_with_pressure_meV_per_GPa": null, "gap_slope_with_log_volume_eV": null, "least_direct_gap_slope_with_log_volume_eV": null, "hydrostatic_bulk_modulus_GPa": 84.8}, "ground_state": {"method": "r²SCAN", "program": "our DFT code", "energy_above_hull_meV_per_atom": 4, "band_gap_eV": 3.39, "magnetic_order": "none"}, "notes_on_the_results": {"notes": ["With 2% less and more volume (steps of 0.02 in ln V), and the shape and atoms relaxed, the pressure changes by +1.66 and −1.73 GPa, which is a bulk modulus of 84.8 GPa. Each 1% of volume changes a by 0.32%, b by 0.42% and c by 0.27%.", "The r²SCAN gap changes by +94 meV when squeezed and by −112 meV when stretched. Those make no single slope. The squeezed side alone gives a dE/d ln V of −4.69 eV and the stretched side −5.61, and neither counts as a result.", "The least direct gap changes by +143 meV when squeezed and by −167 meV when stretched. Those make no single slope. The squeezed side alone gives a dE/d ln V of −7.13 eV and the stretched side −8.33, and neither counts as a result.", "The remaining notes are on the crystal's structure and ground state.", "Only estimates put some other structures of this formula higher, so one may still be lower. They rest partly on a stored DFT result in VASP's r²SCAN, shifted by a fit to the scale of our DFT code's r²SCAN, and partly on structures that a learned potential relaxed, and DFT didn't."]}, "run_times": {"this_property": ["Our DFT code, r²SCAN relaxation in a fixed cell, 6 runs (10 atoms, 256 k-points): from 8 s (2 steps) to 14 s (5 steps) on 16 vCPUs (AMD EPYC), summing to 68 s.", "Our DFT code, r²SCAN single point with band energies, 3 runs (10 atoms, 72 k-points): from 11 s (bands at 59 k-points) to 11 s (bands at 51 k-points) on 4 vCPUs (AMD EPYC), summing to 33 s.", "Together these used 20 vCPU-minutes."]}}